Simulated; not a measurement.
{"formula": "K2Zn(H2P2O7)2·2H2O", "space_group": "P-1", "property": "Seebeck coefficient against doping and temperature", "of": {"carriers": "holes"}, "method": {"name": "Boltzmann equation at a constant relaxation time, on HSE06's bands with spin–orbit coupling", "program": "The DFT code and BoltzTraP2 26.3.1", "known_error": "In our only tests with gaps over 1 eV in r²SCAN, on three oxides and TiCoSb, whose gaps reach 2.2 eV, it fell short of all 14 measured coefficients, typically by a third. Our tests had bands that were fitted to HSE06's levels at fewer k-points."}, "notes": ["Each mass is that of one parabolic band with as many holes and the same conductivity or Seebeck coefficient.", "The values without an axis are for grains of all orientations side by side. In so low a symmetry the axes are the conductivity's principal ones, which are found anew at each doping and temperature.", "While one sign of carrier conducts, the coefficient depends on how the relaxation time changes with energy, and not on its length. The second set of values has scattering in proportion to the density of states, which in doped crystals missed measurements by more, nearly always falling short, and sometimes had the wrong sign.", "Doping only moves the Fermi level in the static crystal's bands, which is crude at 10²¹ per cm³. Phonon drag and polarons are left out, and whether the crystal can be so doped or so heated isn't calculated.", "The remaining notes are on the crystal's structure and ground state.", "The gap in r²SCAN is typically 20 to 30% too narrow, by our tests."], "caution": "Some of these results are doubtful; see the notes after them.", "values": {"net_doping_per_cm3": [1e+18, 1e+19, 1e+20, 1e+21], "seebeck_coefficient_microvolt_per_K": {"300 K": [747, 549, 351, 156], "600 K": [805, 606, 408, 210], "900 K": [836, 638, 440, 241]}, "seebeck_coefficient_with_scattering_by_density_of_states_microvolt_per_K": {"300 K": [704, 506, 309, 124], "600 K": [787, 589, 391, 196], "900 K": [831, 632, 434, 238]}, "seebeck_coefficient_by_axis_microvolt_per_K": {"best conducting": {"300 K": [748, 550, 352, 156], "600 K": [798, 599, 401, 200], "900 K": [824, 625, 427, 227]}, "second": {"300 K": [748, 550, 353, 167], "600 K": [831, 633, 435, 240], "900 K": [868, 670, 472, 275]}, "third": {"300 K": [741, 542, 343, 140], "600 K": [791, 592, 394, 196], "900 K": [828, 630, 431, 233]}}, "conductivity_over_relaxation_time_1e18_per_ohm_m_s": {"300 K": [0.0022, 0.022, 0.21, 1.8], "600 K": [0.0013, 0.013, 0.12, 1.1], "900 K": [0.0009, 0.009, 0.09, 0.84]}, "conductivity_over_relaxation_time_by_axis_1e18_per_ohm_m_s": {"best conducting": {"300 K": [0.0042, 0.042, 0.41, 3.6], "600 K": [0.0024, 0.024, 0.24, 2.2], "900 K": [0.0016, 0.016, 0.16, 1.5]}, "second": {"300 K": [0.0014, 0.014, 0.13, 1.1], "600 K": [0.0009, 0.0089, 0.089, 0.84], "900 K": [0.00074, 0.0074, 0.074, 0.71]}, "third": {"300 K": [0.00091, 0.0091, 0.089, 0.73], "600 K": [0.00048, 0.0048, 0.047, 0.42], "900 K": [0.00033, 0.0033, 0.032, 0.3]}}, "fermi_level_below_the_valence_band_top_eV": {"300 K": [-0.17, -0.11, -0.05, 0.01], "600 K": [-0.4, -0.28, -0.16, -0.04], "900 K": [-0.64, -0.47, -0.29, -0.1]}, "conductivity_mass_in_electron_masses": {"300 K": [13, 13, 13, 16], "600 K": [22, 22, 23, 25], "900 K": [31, 31, 31, 34]}, "seebeck_mass_in_electron_masses": {"300 K": [7.1, 7.1, 7.1, 6.5], "600 K": [5.6, 5.6, 5.5, 5.2], "900 K": [4.7, 4.7, 4.7, 4.5]}, "highest_power_factor_over_relaxation_time_1e10_W_per_m_K2_s": {"300 K": 4.6, "600 K": 5.0, "900 K": 4.9}, "doping_at_that_power_factor_per_cm3": {"300 K": 7e+20, "600 K": 1e+21, "900 K": 1e+21}, "seebeck_coefficient_at_that_power_factor_microvolt_per_K": {"300 K": 192, "600 K": 210, "900 K": 241}, "gap_of_these_bands_eV": 7.13}, "structure": {"cell": {"a": 6.835, "b": 7.364, "c": 7.549, "alpha": 80.39, "beta": 72.46, "gamma": 82.96}, "sites": [["K", "2i", 0.3898, 0.7611, 0.2008], ["Zn", "1a", 0, 0, 0], ["H", "2i", 0.113, 0.3133, 0.7837], ["H", "2i", 0.1278, 0.1747, 0.642], ["H", "2i", 0.2508, 0.4529, 0.0315], ["H", "2i", 0.4477, 0.2259, 0.4266], ["P", "2i", 0.179, 0.2232, 0.2539], ["P", "2i", 0.2502, 0.6873, 0.7409], ["O", "2i", 0.0487, 0.2084, 0.7657], ["O", "2i", 0.0626, 0.7345, 0.6484], ["O", "2i", 0.2079, 0.1046, 0.1027], ["O", "2i", 0.2432, 0.8242, 0.8697], ["O", "2i", 0.2417, 0.488, 0.8317], ["O", "2i", 0.2661, 0.1433, 0.413], ["O", "2i", 0.2671, 0.4153, 0.1639], ["O", "2i", 0.4343, 0.7099, 0.5591]], "relaxed_in": "r²SCAN", "starting_structure": "a measured one from the Crystallography Open Database"}, "ground_state": {"method": "r²SCAN", "program": "dft", "energy_above_hull_meV_per_atom": 0, "magnetic_order": "none"}, "notes_on_the_results": {"notes": ["The holes are so heavy that they may hop rather than move in bands, which the calculation assumes.", "HSE06's levels were calculated at every k-point. A rough fit to them, from r²SCAN's bands, served only to choose the first of those k-points.", "The bands have a gap of 7.13 eV, against a gap of 5.86 eV in r²SCAN with spin–orbit coupling.", "Within 0.3 eV of their top, the valence bands have maxima at the zone-boundary point k = (0.5, 0, 0) (one valley), at Γ (one valley, 0.07 eV lower), at the zone-boundary point k = (0.5, 0.5, 0.5) (one valley, 0.18 eV lower), at the zone-boundary point k = (0.5, 0.5, 0) (one valley, 0.18 eV lower) and further off at other points. Here k is in the reciprocal axes of the conventional cell. Valleys with a barrier of under 15 meV between them count as one. Where two bands cross, the interpolation can make the crossing look like a valley.", "The sums count the calculated bands' states within 1.2 eV of the band edges, with BoltzTraP2's limit on the Fermi function's argument (fd._FD_XMAX) set to 60. For the second set, our script finds the mean squared velocity at each energy in bins of 0.005 meV, on up to eight randomly shifted k-meshes.", "BoltzTraP2 interpolated the bands from 175 k-points that symmetry leaves distinct, and misses further points near the edges by about 1 meV. As a check, the sums were repeated with those further points in the interpolation, with other random shifts. That changes the given tables of Seebeck coefficients and conductivities by 2% or less, with a coefficient's size taken as at least 86 μV/K and at most 500.", "The highest power factor is sought among the dopings of 10¹⁷ to 10²¹ per cm³ that give the coefficient the carriers' own sign, and leave the Fermi level within 0.5 eV of the gap. At 600 and 900 K it is still rising at one of those limits."]}, "run_times": {"this_property": ["r²SCAN+SOC single point with band energies, 6 runs (31 atoms, 36 k-points): from 23 s (bands at 12 k-points) to 78 s (bands at 99 k-points) on 16 vCPUs (AMD EPYC), summing to 4.4 min.", "Gaussian-process model of a hybrid's correction to the bands, 4 runs: 2 to 3 s each on 4 vCPUs (AMD EPYC), summing to 9 s.", "HSE06+SOC single point with band energies, 3 runs (31 atoms, 12 k-points, light settings): from 81 s (bands at 12 k-points) to 1.9 min (bands at 18 k-points) on 32 vCPUs (AMD EPYC), summing to 4.7 min.", "HSE06+SOC single point with band energies, 3 runs (31 atoms, 12 k-points, bands at 75 k-points, light settings): 8.3 to 18 min each on 32 vCPUs (Intel Xeon), summing to 34 min.", "BoltzTraP2, band interpolation and Boltzmann transport, 2 runs (31 atoms, 14 bands): 31 s (175 irreducible k-points) and 32 s (215 irreducible k-points) on 4 vCPUs (AMD EPYC).", "BoltzTraP2, band interpolation and search for valleys (31 atoms, 14 bands, 175 irreducible k-points): 4 s on 4 vCPUs (AMD EPYC).", "Together these used 22 vCPU-hours."]}}